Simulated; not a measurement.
{"formula": "RbSnSbTe3", "space_group": "P2_1/m", "property": "orbital make-up of the electronic states", "method": {"name": "r²SCAN+rVV10, with Löwdin's projections of the states", "program": "our DFT code", "known_error": "In our tests on 61 crystals, our DFT code and VASP agreed within 0.05 eV on a centre and 1 point on a share nine times in ten, but another choice of orbitals often changes a share by 10 to 60% of itself, and typically moves a centre by 0.1 eV, or by 0.3 for an early metal's d and 0.7 for a metal's p."}, "notes": ["Our DFT code projects the states on free atoms' orbitals, made orthogonal by Löwdin's method, and our own script averages over energy, so counts and shares are approximate.", "A shell's centre is the mean energy of the middle 80% of its filled states, over all its element's atoms, and its marks are the means around their 10% and 90% points. Its count includes its share of the bonds, so a formally empty shell has one too.", "Energies are from the valence-band top, and states are counted down to −17 eV. A shell may have gaps between its marks, so its centre is a mean and needn't be a level. Weight in a distant band can pull a mark far out, and the centre too.", "The shares of the highest filled and the lowest empty state are means over any states that are degenerate with them. Those within 0.3 eV can differ, since a flatter band nearby can outweigh that state.", "The rest of the states lies in shells that aren't named, such as most elements' outer s, or in no orbital, as between the atoms. Most metals' empty p shells aren't projected on, so their neighbours' counts and shares take in part of that weight.", "These states are calculated without spin–orbit coupling, which would split Rb 4p, Sb 5p, Sn 5p and Te 5p.", "The remaining notes are on the crystal's structure and ground state.", "Without spin–orbit coupling, a narrow gap in r²SCAN+rVV10 of a compound of Sb, Te, Hg or Tl can be too wide as well as too narrow.", "With spin–orbit coupling a gap in r²SCAN+rVV10 is usually too narrow, so it needn't be nearer the real one than the gap without."], "structure": {"cell": {"a": 9.381, "b": 4.382, "c": 11.751, "beta": 109.91}, "sites": [["Rb", "2e", 0.2266, 0.25, 0.275], ["Sn", "2e", 0.1282, 0.25, 0.5524], ["Sb", "2e", 0.6337, 0.25, 0.1536], ["Te", "2e", 0.1192, 0.25, 0.7935], ["Te", "2e", 0.6076, 0.25, 0.8968], ["Te", "2e", 0.6501, 0.25, 0.4289]], "relaxed_in": "r²SCAN+rVV10", "starting_structure": "a calculated one from the Alexandria database"}, "values": {"filled_shells": {"Rb 4p": {"electrons_per_atom": 6.0, "centre_eV": -11.94, "lower_mark_eV": -12.1, "upper_mark_eV": -11.6}, "Sn 5s": {"electrons_per_atom": 1.7, "centre_eV": -6.62, "lower_mark_eV": -10.4, "upper_mark_eV": -1.2}, "Sn 5p": {"electrons_per_atom": 2.2, "centre_eV": null, "lower_mark_eV": null, "upper_mark_eV": -1.2}, "Sb 5s": {"electrons_per_atom": 2.0, "centre_eV": -8.73, "lower_mark_eV": -12.4, "upper_mark_eV": -1.2}, "Sb 5p": {"electrons_per_atom": 2.6, "centre_eV": null, "lower_mark_eV": null, "upper_mark_eV": -2.4}, "Te 5s": {"electrons_per_atom": 1.8, "centre_eV": -11.02, "lower_mark_eV": -12.3, "upper_mark_eV": -7.4}, "Te 5p": {"electrons_per_atom": 4.5, "centre_eV": -2.4, "lower_mark_eV": -5.2, "upper_mark_eV": -0.9}}, "shares_within_0.3_eV_of_the_valence_band_top_percent": {"Te 5p": 60, "Sn 5s": 21, "Sn 5p": 11, "Sb 5s": 2, "Sb 5p": 1, "Te 5s": 1, "the rest": 4}, "shares_within_0.3_eV_of_the_conduction_band_bottom_percent": {"Sb 5p": 34, "Te 5p": 24, "Sn 5p": 21, "Te 5s": 8, "Sn 5s": 4, "the rest": 9}, "shares_of_the_highest_filled_state_percent": {"Te 5p": 57, "Sn 5s": 18, "Sn 5p": 14, "Sb 5p": 2, "Sb 5s": 2, "Te 5s": 2, "the rest": 4}, "shares_of_the_lowest_empty_state_percent": {"Sn 5p": 33, "Sb 5p": 22, "Te 5p": 14, "Te 5s": 12, "Sn 5s": 9, "the rest": 10}}, "ground_state": {"method": "r²SCAN+rVV10", "program": "our DFT code", "energy_above_hull_meV_per_atom": 12, "magnetic_order": "none"}, "notes_on_the_results": {"notes": ["Part of Sn 5p lies far down, among the s bands, which pull its lower mark down to −10.2 eV, and can pull its centre too, which comes out at −3.54 eV, so neither is given as a value.", "Part of Sb 5p lies far down, among the s bands, which pull its lower mark down to −9.5 eV, and can pull its centre too, which comes out at −4.13 eV, so neither is given as a value.", "The highest energy at which Rb 4p holds most of the states is −11.76 eV, with no empty range between that and the next filled states."]}, "run_times": {"this_property": ["Our DFT code, r²SCAN+rVV10 single point with density of states (12 atoms, 84 k-points, 455-point k-mesh for the density of states): 1.7 min on 16 vCPUs (Intel Xeon)."]}}